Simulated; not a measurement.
{"formula": "Y5As3", "space_group": "P6_3/mcm", "property": "altermagnetism and spin splitting", "method": {"name": "r²SCAN", "program": "dft", "known_error": "Its classing of a given order agreed with a second analysis for all 137 antiferromagnets in our tests, so it is as sure as the calculated order and structure."}, "caution": "The crystal's structure or ground state is in some doubt; see the notes after the results.", "structure": {"cell": {"a": 8.51, "c": 6.111}, "sites": [["Y", "4d", "1/3", "2/3", 0], ["Y", "6g", 0.2512, 0, 0.25], ["As", "6g", 0.6152, 0, 0.25]], "relaxed_in": "r²SCAN", "starting_structure": "a calculated one from the Open Quantum Materials Database"}, "values": {"is_altermagnet": false, "largest_spin_moment_within_a_sphere_μB": 0.2}, "ground_state": {"method": "r²SCAN", "program": "dft", "energy_above_hull_meV_per_atom": 105, "magnetic_order": "antiferromagnetic", "kind_of_order_is_decided_in_this_method": false}, "notes_on_the_results": {"notes": ["In the calculated order, spins are parallel out to 3.06 Å, and opposed in all of the Y1–Y1 pairs at 4.91 Å and in all at 5.79 Å. An element's sites are numbered as they come in the structure. The real crystal's pattern can be another.", "It isn't an altermagnet, since an inversion takes one spin's atoms to the other's, which makes the two spins' bands the same at every k-point. None of the orders that were searched is one.", "The remaining notes are on the crystal's structure and ground state.", "Another structure of this formula, one built by analogy with a form of Y₅Sb₃, in space group Pnma, lies 6 meV per atom below the crystal.", "The magnetic order is undecided, since the lowest states are too close to rank with confidence. DFT often gives a metal weak moments that the real one lacks, so this one's may not be real."]}}